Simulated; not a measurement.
{"formula": "C22H28N2O2S2", "space_group": "C2", "property": "orbital make-up of the electronic states", "method": {"name": "r²SCAN+rVV10, with Löwdin's projections of the states", "program": "our DFT code", "known_error": "In our tests on 61 crystals, our DFT code and VASP agreed within 0.05 eV on a centre and 1 point on a share nine times in ten, but another choice of orbitals often changes a share by 10 to 60% of itself, and typically moves a centre by 0.1 eV, or by 0.3 for an early metal's d and 0.7 for a metal's p."}, "notes": ["Our DFT code projects the states on free atoms' orbitals, made orthogonal by Löwdin's method, and our own script averages over energy, so counts and shares are approximate.", "A shell's centre is the mean energy of the middle 80% of its filled states, over all its element's atoms, and its marks are the means around their 10% and 90% points. Its count includes its share of the bonds, so a formally empty shell has one too.", "What a shell has below the lowest energy that is counted, as in the 2s bands of N, O and F, is left out, so its count can be short.", "Energies are from the valence-band top, and states are counted down to −12 eV. A shell may have gaps between its marks, so its centre is a mean and needn't be a level. Weight in a distant band can pull a mark far out, and the centre too.", "The shares of the highest filled and the lowest empty state are means over any states that are degenerate with them. Those within 0.3 eV can differ, since a flatter band nearby can outweigh that state.", "The rest of the states lies in shells that aren't named, such as most elements' outer s, or in no orbital, as between the atoms.", "The remaining notes are on the crystal's structure and ground state.", "In a crystal of molecules, the gap in r²SCAN+rVV10 was typically 35 to 45% narrower than by G₀W₀ in our tests."], "values": {"filled_shells": {"C 2p": {"electrons_per_atom": 2.8, "centre_eV": -5.24, "lower_mark_eV": -9.3, "upper_mark_eV": -1.6}, "H 1s": {"electrons_per_atom": 0.7, "centre_eV": -5.77, "lower_mark_eV": -9.9, "upper_mark_eV": -2.4}, "O 2p": {"electrons_per_atom": 4.3, "centre_eV": -4.17, "lower_mark_eV": -8.5, "upper_mark_eV": -1.5}, "N 2p": {"electrons_per_atom": 3.4, "centre_eV": -3.79, "lower_mark_eV": -9.3, "upper_mark_eV": -0.1}, "S 3p": {"electrons_per_atom": 3.9, "centre_eV": -2.93, "lower_mark_eV": -6.4, "upper_mark_eV": -0.9}}, "shares_within_0.3_eV_of_the_valence_band_top_percent": {"N 2p": 57, "H 1s": 16, "C 2p": 13, "S 3p": 6, "O 2p": 1, "the rest": 7}, "shares_within_0.3_eV_of_the_conduction_band_bottom_percent": {"S 3p": 70, "C 2p": 5, "H 1s": 4, "the rest": 21}, "shares_of_the_highest_filled_state_percent": {"N 2p": 56, "H 1s": 14, "C 2p": 14, "S 3p": 7, "O 2p": 1, "the rest": 8}, "shares_of_the_lowest_empty_state_percent": {"S 3p": 71, "C 2p": 5, "H 1s": 3, "the rest": 21}}, "structure": {"cell": {"a": 19.593, "b": 8.763, "c": 5.925, "beta": 91.25}, "sites": [["C", "4c", 0.0622, 0, 0.2536], ["C", "4c", 0.0671, 0.5429, 0.7636], ["C", "4c", 0.0851, 0.6772, 0.6556], ["C", "4c", 0.0955, 0.5087, 0.9754], ["C", "4c", 0.1315, 0.7771, 0.7586], ["C", "4c", 0.1346, 0.0521, 0.2043], ["C", "4c", 0.1419, 0.6082, 0.0772], ["C", "4c", 0.1588, 0.1872, 0.3504], ["C", "4c", 0.1608, 0.7429, 0.9688], ["C", "4c", 0.2122, 0.8483, 0.0786], ["C", "4c", 0.2351, 0.0015, 0.4146], ["H", "4c", 0.0308, 0.4647, 0.685], ["H", "4c", 0.0503, 0.8916, 0.1708], ["H", "4c", 0.0567, 0.9855, 0.4359], ["H", "4c", 0.0638, 0.7039, 0.4898], ["H", "4c", 0.0808, 0.4046, 0.0607], ["H", "4c", 0.1176, 0.25, 0.4298], ["H", "4c", 0.1377, 0.0806, 0.0242], ["H", "4c", 0.1456, 0.8815, 0.6734], ["H", "4c", 0.164, 0.5827, 0.2425], ["H", "4c", 0.1893, 0.2662, 0.2502], ["H", "4c", 0.2323, 0.9277, 0.9516], ["H", "4c", 0.2217, 0.5473, 0.6811], ["H", "4c", 0.2551, 0.7814, 0.1469], ["H", "4c", 0.2461, 0.4207, 0.4583], ["O", "4c", 0.2003, 0.1199, 0.5247], ["N", "4c", 0.1834, 0.9311, 0.2673], ["S", "4c", -0.002, 0.1406, 0.1722]], "relaxed_in": "r²SCAN+rVV10", "starting_structure": "a measured one from the Crystallography Open Database"}, "ground_state": {"method": "r²SCAN+rVV10", "program": "our DFT code", "energy_above_hull_meV_per_atom": 185, "magnetic_order": "none"}, "notes_on_the_results": {"notes": ["The remaining notes are on the crystal's structure and ground state.", "Its volume ends 7% smaller than in the measured structure from which it began. The calculation leaves out thermal and zero-point expansion."]}, "run_times": {"this_property": ["Our DFT code, r²SCAN+rVV10 single point with density of states (56 atoms, 80 k-points, 490-point k-mesh for the density of states): 2.9 min on 16 vCPUs (AMD EPYC)."]}}